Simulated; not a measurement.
{"property": "capture of carriers at a defect's level", "host": "α-Al₂O₃", "formula": "Al2O3", "space_group": "R-3c", "defect": "Os on a site of Al", "symbol": "Os_Al", "level": "(+3/+2)", "series": ["Capture at the levels of Os_Al in α-Al₂O₃", "Capture at the (+3/+2) level of Os_Al in α-Al₂O₃, alone and with a neighbouring defect", "Capture at the (+3/+2) level of defects on a site of Al in α-Al₂O₃", "Capture at the (+3/+2) level of Os on a cation's site, in several hosts"], "method": "Every value is calculated by DFT, and not measured, in our plane-wave PAW DFT code. Each is under its method's name: the screened hybrid HSE06; DD-r²SCAN, which is r²SCAN with a share of 1/ε∞ = 0.322 of unscreened exact exchange; the middle-range hybrid HISS; or plain r²SCAN, whose gap is too narrow. The cell has 190 sites, on r²SCAN's lattice, with one mean-value k-point and smooth cutoffs centred on 510 eV (HSE06 and HISS) and 540 eV (DD-r²SCAN and r²SCAN). Each charge's start came from a search of many sites, shapes and spins in r²SCAN and HSE06. HSE06 relaxed those starts. To find two states that a downhill path joins, one charge's structure is then given the other charge and relaxed. Each method relaxed both states at those spins, and followed each along the line through the minima, with closed shells kept unpolarised. Lower electronic states were searched for at both minima's structures, and not at the other points. The points take a looser SCF tolerance than the default, which moved a test's energy by under 0.2 meV. Where the carrier leaves its orbital on the defect, the difference of the two curves is extended as a straight line. Levels have Kumagai and Oba's correction (Phys. Rev. B 89, 195205), and count from that method's own band edges. The ions beyond the cell are added, as a second vibration that a point charge displaces, to the relaxation energies, Huang–Rhys factors, light, barriers and cross-sections. Cross-sections follow Alkauskas, Yan and Van de Walle (Phys. Rev. B 90, 075202), on each method's anharmonic curves. All take HSE06's electron–phonon coupling with the bands within 26 meV of the edge, uncorrected for the cell's charge, and a point charge's Sommerfeld factor at HSE06's harmonic mean mass. That analysis is by our own code. There is no spin–orbit coupling, dispersion term, vibrational entropy or narrowing of the gap by vibrations.", "lab_check": {"result": "This kind missed most of the marks that were set before it was compared with measurements. Only its levels passed. The figures are HSE06's, mostly for Si, Ge and GaN, and no gate oxide or silicon nitride was checked.", "levels": "Passed in HSE06 and DD-r²SCAN, and missed in the other two. 55 of 57 were found, and missed by 0.13 eV on average (10% of the gap), and by up to 0.67. DD-r²SCAN's missed by 0.13, HISS's by 0.18 and r²SCAN's by 0.28. Differences within a host missed by 0.14 eV, which is 90% of their mean size, though those over 0.2 eV had the right sign in 93% of pairs. The only three in oxides (Ga₂O₃ and ZnO) were all about 0.4 eV too shallow (34 to 71% of their depth). HSE06's gaps of GaN and AlN are 8% too narrow, and the other hybrids' 5 to 16% too wide. Oxides' gaps may be further off.", "relaxation_energies": "Missed. 20 were too large by 0.17 eV on average (53% of the measured mean), as an offset and not a factor, and the other hybrids' were larger still. In GaN about 0.07 eV of that comes from how the measured ones are defined. Changes within a host were good to 28%, and those over 0.1 eV had the right sign in 96% of pairs. Ten phonon energies were 37% too low, largely as they leave out the ions beyond the cell.", "light": "Missed. All 16 energies were too low, by 0.45 eV on average (17%; DD-r²SCAN's missed by 12% and HISS's by 11%) and by up to 1.3 in ZnO, though changes over 0.2 eV within a host all had the right sign. Ten widths in GaN were within 11% on average, but their order was unreliable.", "cross_sections": "Missed badly. 30 of 44 got a value. The 16 that release under three times their relaxation energy were off by a median factor of 10, and by up to 10⁵. The other 14 were off by a median factor of about 6,000, and by up to 10¹⁰ or more, nearly all too low, as were all 7 at attractive centres.", "barriers": "Missed. The cross-sections' own had a value for only 11, which missed by 0.02 eV on average, or as much as their size. Of the 16 classical barriers on the curves, 8 were under 0.1 eV, and the rest were 0.12 to 2.3 eV. So a high barrier or a small cross-section here doesn't show that the real capture is slow."}, "known_error": "A random sample, of 69 levels of 25 defects, was repeated in HSE06 in a cell about twice as large, at one k-point. In gaps over 2 eV the levels moved by 0.3% of the gap on average, the relaxation energies by 1.5% of their mean and the barriers by 5% of theirs. In narrower gaps those were 1.3%, 7% and 27%, the last mostly in a few cases. Cross-sections typically moved under twofold, but at worst by over 10⁵ (in Ge). By the later, fuller set of those repeats, about one in nine distances between the minima, and one in seven Huang–Rhys factors, moved by 10% or more. Searching 26 crossings in all coordinates changed their barriers by about 20% of their mean, and lowered 5 by over 0.1 eV. In a small cell, VASP's HSE06 repeated 172 sums of the two relaxation energies to 0.3% of their mean in the wider gaps, and to 0.5% in the narrower. In one more it ended in another electronic state, and was 55% higher. A barrier that rests on an extended curve is rough. Searching 47 defects again, with three times the random moves, found a state that was over 0.1 eV lower at 5 of their 154 stable charges (3%), all in oxides.", "definitions": "Q is the mass-weighted distance along the straight line from the higher charge's minimum (x = 0) to the lower's (x = 1). A charge's relaxation energy is its energy at the other's structure above its own minimum. Its phonon energy is from the cell's curvature along Q about that minimum, and its Huang–Rhys factor counts the phonons in its relaxation. A barrier on the curves is the least classical energy at which the two states meet, with the carrier at its band's edge. Tunnelling or a crossing off the line can make a real activation energy far lower, and a repulsive centre's field adds to it. Marcus's is (released − λ)²/4λ, for the mean relaxation energy λ, where the two are within twofold. A capture is inverted if it releases more than the final charge's relaxation energy. Light's energies are vertical ones, between the level and that band's edge. They're given where they lie in the gap and both charges keep the carrier on the defect, and don't show that it glows. A width is at half height, for a Gaussian. It takes one vibration along the line for all those in the cell, and so is narrower than they would give wherever soft and stiff ones both take part. A cross-section is for direct capture by many phonons alone, into one final structure, and is the coefficient over √(3kT/m), with the density-of-states mass. It leaves out capture through excited or hydrogen-like states, other vibrations, Auger capture and light, so a real one can be far larger. The carrier is taken to be in its band, though many oxides trap holes by themselves. A host's atom between the sites, with an empty site beside it, has sometimes just swung aside by about 1 Å, with its bonds whole. A small v is a vacancy.", "notes_with_values_in_HSE06_unless_they_name_another_method": ["Some of these results are doubtful; see the notes after them."], "band_gap_eV": {"HSE06": 8.11, "DD-r²SCAN": 10.15, "HISS": 9.45, "r²SCAN": 7.15}, "level_above_valence_band_eV": {"HSE06": 0.14, "DD-r²SCAN": 0.72, "HISS": 0.35, "r²SCAN": -0.29}, "distance_between_the_minima_u½Å": {"HSE06": 1.1, "DD-r²SCAN": 1.16, "HISS": 1.16, "r²SCAN": 0.98}, "longest_move_of_an_atom_Å": {"HSE06": 0.11, "DD-r²SCAN": 0.13, "HISS": 0.13, "r²SCAN": 0.08}, "part_of_each_relaxation_energy_from_ions_beyond_the_cell_eV": 0.39, "states": [{"charge": 3, "net_spin_μB": 2, "structure_in_HSE06": "One Os lies on a 6-fold site of Al, with 6 O at 1.83 to 1.96 Å.", "relaxation_is_a_rough_one_from_an_extended_curve_in": "r²SCAN", "relaxation_energy_eV": {"HSE06": 0.97, "DD-r²SCAN": 1.09, "HISS": 1.1, "r²SCAN": 0.83}, "phonon_energy_meV": {"HSE06": 66, "DD-r²SCAN": 69, "HISS": 70, "r²SCAN": 62}, "Huang_Rhys_factor": {"HSE06": 12.0, "DD-r²SCAN": 14.0, "HISS": 14.0, "r²SCAN": 11.0}}, {"charge": 2, "net_spin_μB": 3, "structure_in_HSE06": "One Os lies on a 6-fold site of Al, with 6 O at 1.91 to 1.96 Å.", "relaxation_energy_eV": {"HSE06": 1.09, "DD-r²SCAN": 1.22, "HISS": 1.23, "r²SCAN": 0.9}, "phonon_energy_meV": {"HSE06": 69, "DD-r²SCAN": 71, "HISS": 72, "r²SCAN": 66}, "Huang_Rhys_factor": {"HSE06": 14.0, "DD-r²SCAN": 15.0, "HISS": 15.0, "r²SCAN": 11.0}}], "electron_capture": {"reaction": "Os_Al(+3) + e⁻ → Os_Al(+2)", "centre": "attractive", "energy_released_eV": {"HSE06": 7.97, "DD-r²SCAN": 9.43, "HISS": 9.09, "r²SCAN": 7.44}, "barrier_on_the_curves_eV": {"HSE06": "over 2.5", "DD-r²SCAN": "over 2.5", "HISS": "over 2.5", "r²SCAN": "over 2.5"}, "Marcus's_barrier_eV": {"HSE06": "over 2.5", "DD-r²SCAN": "over 2.5", "HISS": "over 2.5", "r²SCAN": "over 2.5"}, "emitted_light_eV": {"HSE06": 6.88, "DD-r²SCAN": 8.21, "HISS": 7.86, "r²SCAN": 6.54}, "its_width_at_0_K_eV": {"HSE06": 0.72, "DD-r²SCAN": 0.76, "HISS": 0.77, "r²SCAN": 0.66}, "doubts_on_the_cross_section": "In HSE06 the capture releases over three times its relaxation energy, where one vibration gives far too little, and other routes usually take over. An attractive centre often captures much faster through its hydrogen-like states.", "direct_multiphonon_cross_section_at_300_K_cm²": {"HSE06": "under 1e-24", "DD-r²SCAN": "under 1e-24", "HISS": "under 1e-24", "r²SCAN": "under 1e-24"}, "in_HSE06": {"coupling_eV_per_u½Å": 0.02, "coupling_taken_at": "Os_Al(+2)", "Sommerfeld_factor_at_300_K": 30.0}}, "hole_capture": {"reaction": "Os_Al(+2) + h⁺ → Os_Al(+3)", "centre": "repulsive", "energy_released_eV": {"HSE06": 0.14, "DD-r²SCAN": 0.72, "HISS": 0.35, "r²SCAN": -0.29}, "barrier_on_the_curves_eV": {"DD-r²SCAN": 0.04}, "Marcus's_barrier_eV": {"HSE06": 0.19, "DD-r²SCAN": 0.04, "HISS": 0.14, "r²SCAN": 0.39}, "absorbed_light_that_frees_the_carrier_eV": {"HSE06": 1.24, "DD-r²SCAN": 1.94, "HISS": 1.59, "r²SCAN": 0.61}, "doubts_on_the_cross_section": "A point charge overstates the repulsion of so heavy or weakly screened a carrier.", "direct_multiphonon_cross_section_at_300_K_cm²": {"HSE06": 3e-23, "DD-r²SCAN": 5.7e-21, "HISS": 2.1e-22, "r²SCAN": "under 1e-24"}, "its_range_among_the_hybrids_in_decades": 2.3, "in_HSE06": {"coupling_eV_per_u½Å": 0.027, "coupling_taken_at": "Os_Al(+3)", "Sommerfeld_factor_at_300_K": 5.9e-06, "coefficient_at_300_K_cm³_per_s": 2.4e-16, "cross_section_cm²": {"150 K": "under 1e-24", "450 K": 4.6e-22}, "its_activation_energy_near_300_K_eV": 0.18}}, "agreement_between_methods": {"the_level_lies": {"in the gap's lower half": "HSE06, DD-r²SCAN and HISS", "outside the gap": "r²SCAN"}, "the_lower_barrier_on_the_curves_is": {"the hole's": "HSE06, DD-r²SCAN, HISS and r²SCAN"}, "the_electron's_capture_is": {"inverted": "HSE06, DD-r²SCAN, HISS and r²SCAN"}, "the_hole's_capture_is": {"not inverted": "HSE06, DD-r²SCAN, HISS and r²SCAN"}, "range_of_λ_among_the_hybrids_as_percent_of_its_mean": 12}, "atoms_in_HSE06": {"orbital_that_takes_the_carrier": "By Löwdin's projections at x = 0.5 and one k-point, which can make like atoms differ, it has 49% on Os1 (mostly d), 12% on O1 (mostly p), 10% on O2 (mostly p) and 6% on O4 (mostly p), and 1% on the half of the atoms that is furthest from the defect.", "bonds_and_near_distances_that_change_most_Å_from_+3_to_+2": ["O1–Al5 2.175 → 2.032", "Al3–O2 2.192 → 2.066", "O1–Al2 2.172 → 2.066", "O1–Os1 1.826 → 1.910", "O2–Al4 2.114 → 2.032", "O2–Os1 1.835 → 1.910"], "columns": "atom | place at x = 0, in Å from the defect's middle | move to x = 1, in Å | moments at x = 0 and 1, in μB | Bader charges likewise", "nearest_atoms": ["Os1 | 0.00 0.00 0.00 | -0.01 0.00 0.01 | 1.29 2.04 | 2.67 2.45", "O1 | 1.58 -0.01 0.91 | 0.08 -0.07 0.03 | 0.09 0.16 | -1.24 -1.41", "O2 | -0.83 -1.33 0.95 | -0.08 -0.07 -0.02 | 0.11 0.16 | -1.26 -1.41", "O3 | -0.77 1.46 0.94 | 0.00 0.03 0.00 | 0.18 0.16 | -1.36 -1.41", "O4 | 0.69 1.30 -1.24 | 0.02 0.01 -0.03 | 0.03 0.08 | -1.41 -1.47", "O5 | -1.48 -0.03 -1.25 | -0.02 0.00 -0.01 | 0.06 0.08 | -1.43 -1.47", "O6 | 0.77 -1.27 -1.27 | -0.01 0.00 0.00 | 0.09 0.08 | -1.45 -1.47", "Al1 | 0.00 -0.02 -2.80 | 0.00 0.02 0.05 | 0.01 0.01 | 2.58 2.58", "Al2 | 2.49 -1.46 -0.43 | -0.02 0.03 0.02 | 0.01 0.01 | 2.59 2.59", "Al3 | -2.53 -1.43 -0.43 | 0.05 0.00 0.02 | 0.01 0.01 | 2.59 2.59", "Al4 | -2.44 -1.38 2.32 | 0.02 0.00 -0.02 | 0.01 0.01 | 2.59 2.59", "Al5 | 2.43 -1.43 2.32 | -0.03 0.03 -0.03 | 0.00 0.01 | 2.59 2.59"]}, "curves_in_HSE06": {"columns": "x | Q in u½Å | the cell's energy in eV above its own minimum, of Os_Al(+3) | of Os_Al(+2). Brackets mark a point that the curve leaves out, as one charge's electrons are changing their state there or before it, and a dash one that wasn't obtained.", "points": ["-1.94 | -2.14 | 2.608 | 6.186", "-1.44 | -1.59 | 1.408 | 4.227", "-0.96 | -1.05 | 0.608 | 2.699", "-0.48 | -0.53 | 0.148 | 1.529", "0.00 | 0.00 | 0.000 | 0.698", "0.25 | 0.27 | 0.039 | 0.392", "0.50 | 0.55 | 0.152 | 0.174", "0.75 | 0.82 | 0.333 | 0.044", "1.00 | 1.10 | 0.575 | 0.000", "1.45 | 1.59 | (1.014) | 0.140", "1.93 | 2.12 | – | 0.602", "2.41 | 2.65 | – | 1.404", "2.91 | 3.20 | – | 2.607"]}, "host_crystal": {"primitive_cell_Å": ["-4.7596 0.0000 0.0000", "2.3798 -4.1219 0.0000", "-2.3798 1.3740 4.3321"], "supercell_matrix": [[-2, -3, -1], [0, 2, -1], [3, 0, -1]], "nearest_image_Å": 12.7, "means_over_directions_in_r²SCAN": {"optical_permittivity": 3.1, "static_permittivity": 10.1, "mean_longitudinal_optical_phonon_meV": 108}, "masses_of_one_band_and_valley_in_HSE06": {"electron": {"density_of_states": 0.38, "harmonic_mean": 0.38}, "hole": {"density_of_states": 2.1, "harmonic_mean": 0.9}}}, "notes_on_the_results": {"notes_with_values_in_HSE06_unless_they_name_another_method": ["In r²SCAN the level lies outside the gap, so one of the two charges would give up its carrier to a band."]}, "run_times": ["HSE06 relaxation and search for lower electronic states in our DFT code, 3 runs (190 atoms): 19 to 27 s each on one H200.", "HSE06 in our DFT code: both charges' relaxations, the points of both curves, and the searches for lower electronic states (190 atoms): 204 s on one H100.", "HSE06 relaxation of the perfect supercell, and band edges in the primitive cell, in our DFT code (190 atoms): 22 s on one H200.", "HSE06 electron–phonon couplings with the band edges in our DFT code (190 atoms): 148 s on one H100.", "DD-r²SCAN in our DFT code: both charges' relaxations, the points of both curves, and the searches for lower electronic states (190 atoms): 283 s on one H100.", "DD-r²SCAN relaxation of the perfect supercell, and band edges in the primitive cell, in our DFT code (190 atoms): 14 s on one H200.", "HISS in our DFT code: both charges' relaxations, the points of both curves, and the searches for lower electronic states (190 atoms): 295 s on one H100.", "HISS relaxation of the perfect supercell, and band edges in the primitive cell, in our DFT code (190 atoms): 28 s on one H200.", "r²SCAN in our DFT code: both charges' relaxations, the points of both curves, and the searches for lower electronic states (190 atoms): 735 s on 32 vCPUs (Intel Xeon).", "r²SCAN relaxation of the perfect supercell, and band edges in the primitive cell, in our DFT code (190 atoms): 12 s on 32 vCPUs (AMD EPYC)."]}